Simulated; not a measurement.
{"material": "amorphous Hf₀.₆Si₀.₄O₂ on GaSb", "family": "amorphous insulators on silicon, germanium and other cubic channels", "design": {"channel": "GaSb", "host": "Hf", "guest": "Si", "share": 0.4, "nitrogen": 0}, "what": "one periodic stack of amorphous Hf₀.₆Si₀.₄O₂ and GaSb(001), with two interfaces", "formula": "Ga48Hf32O118Sb40Si21", "method": "A stack is periodic, with two abrupt interfaces on GaSb(001), and has no native oxide, interlayer, hydrogen or fixed charge. Both of the channel's faces end in Ga. The insulator has just enough extra anions to take the electrons of the faces' cut bonds. The insulator was melted and quenched between the faces by the learned potential PET-MAD, with every mass set to 25 u, under restraints that keep the channel whole, its back bonds free of anions, the anions apart and the film unpolarised. Then r²SCAN relaxed it for up to about eight steps at one k-point, with the channel's inner planes held, and lined up the two sides by the potentials at their atoms. The insulator's edges are medians over 6 cells of the glass alone, which PET-MAD quenched and r²SCAN relaxed. They are from PBE0 with 1/ε∞ of exact exchange, in one snapshot of PET-MAD's zero-point and 300 K vibrations. The channel's edges are HSE06's at r²SCAN's lattice, with the valence edge raised as spin–orbit coupling raises r²SCAN's. The code is our DFT code, but for the channel's lattice and spin–orbit shift and the glass's ε∞, which are VASP's.", "check_against_measurements": {"summary": "This method failed its check, against internal photoemission from one group on 12 channels and photoemission from seven groups on silicon. Between channels, a change in the insulator's conduction edge over the channel's valence edge was 0.68 eV off (root mean square), where 0.5 was allowed and predicting no change gives 0.70. A change of insulator was 0.69 eV off for electrons, against 0.64, and 0.87 for holes, against 0.92. Without silica, both were about twice as far off as predicting no change. Against internal photoemission, the conduction edges of insulators other than silica lay 0.5 eV too low on silicon, on average, and 0.5 eV too high on germanium. Barriers for holes were 0.7 eV too high on average, and Al₂O₃'s and HfO₂'s on silicon 0.9 to 2.3 eV too high. Nine of the alloy channels weren't compared, SiGe among them. The channel's gap, which the barrier for electrons subtracts, is unchecked, as are the density, the permittivity and the bonds.", "properties": {}}, "caveats": ["The potential feels no long-range field, and it sets where the ions near the interface end up, and so the interface's dipole. Melting eight pairs again in r²SCAN moved their mean barriers by up to 0.7 eV, and the standard errors leave that out.", "A stack has a gap if r²SCAN gives it over 0.3 eV at its one k-point. The others are averaged in, and the mean is unsound if they are the majority.", "By our own rule, a cell is partly crystallised if its cations' strongest Bragg peak is over half a perfect crystal's. Glassy ones have 0.15 to 0.4 of it, and some lie between.", "The hybrid's gaps of these glasses can miss those of real films by about 2 eV either way. Silica's is 9.9 eV against a measured 8.9 (Afanas'ev and Stesmans, 2000)."], "this_stack": {"electron_barrier_ev": 2.542, "hole_barrier_ev": 4.317, "r2scan_gap_at_one_k_point_ev": 1.119}, "mean_of_all_stacks": {"electron_barrier_ev": 2.947, "hole_barrier_ev": 3.909, "percent_with_a_gap": 100.0}, "partly_crystallised": false, "strongest_bragg_peak_of_the_cations": 0.195, "mean_atom_of_the_channel_faces": {"bonds_to_insulator_anions": 1.938, "bonds_to_insulator_cations": 0.125, "bonds_along_the_face": 0.0, "share_with_under_four_bonds": 0.062}, "largest_force_left_ev_angstrom": 0.064, "quench_ps": 13.8, "structure_from_learned_potential": {"lattice_angstrom": [[12.272, 0.0, 0.0], [0.0, 12.272, 0.0], [0.0, 0.0, 33.686]], "sites_fractional": [["Ga", 0.9841, 0.9569, 0.4485], ["Ga", 0.244, 0.2535, 0.449], ["Ga", 0.9925, 0.4738, 0.4696], ["Ga", 0.2524, 0.7612, 0.4563], ["Ga", 0.5328, 0.021, 0.4447], ["Ga", 0.7636, 0.1832, 0.4644], ["Ga", 0.4931, 0.4805, 0.4604], ["Ga", 0.7746, 0.7684, 0.4647], ["Sb", 0.1202, 0.3884, 0.411], ["Sb", 0.3824, 0.1336, 0.4067], ["Sb", 0.1361, 0.8705, 0.4046], ["Sb", 0.3801, 0.6245, 0.415], ["Sb", 0.6388, 0.3618, 0.4184], ["Sb", 0.8852, 0.1141, 0.4061], ["Sb", 0.6386, 0.8647, 0.4097], ["Sb", 0.8791, 0.6186, 0.4193], ["Ga", 0.0046, 0.2559, 0.3648], ["Ga", 0.2554, 0.0073, 0.3634], ["Ga", 0.997, 0.7417, 0.3665], ["Ga", 0.2534, 0.5069, 0.3659], ["Ga", 0.5103, 0.2603, 0.3651], ["Ga", 0.7493, 0.9978, 0.3631], ["Ga", 0.5015, 0.7472, 0.3659], ["Ga", 0.7491, 0.5007, 0.3697], ["Sb", 0.125, 0.125, 0.3188], ["Sb", 0.375, 0.375, 0.3188], ["Sb", 0.125, 0.625, 0.3188], ["Sb", 0.375, 0.875, 0.3188], ["Sb", 0.625, 0.125, 0.3188], ["Sb", 0.875, 0.375, 0.3188], ["Sb", 0.625, 0.625, 0.3188], ["Sb", 0.875, 0.875, 0.3188], ["Ga", 0.0, 0.0, 0.2732], ["Ga", 0.25, 0.25, 0.2732], ["Ga", 0.0, 0.5, 0.2732], ["Ga", 0.25, 0.75, 0.2732], ["Ga", 0.5, 0.0, 0.2732], ["Ga", 0.75, 0.25, 0.2732], ["Ga", 0.5, 0.5, 0.2732], ["Ga", 0.75, 0.75, 0.2732], ["Sb", 0.125, 0.375, 0.2277], ["Sb", 0.375, 0.125, 0.2277], ["Sb", 0.125, 0.875, 0.2277], ["Sb", 0.375, 0.625, 0.2277], ["Sb", 0.625, 0.375, 0.2277], ["Sb", 0.875, 0.125, 0.2277], ["Sb", 0.625, 0.875, 0.2277], ["Sb", 0.875, 0.625, 0.2277], ["Ga", 0.0, 0.25, 0.1822], ["Ga", 0.25, 0.0, 0.1822], ["Ga", 0.0, 0.75, 0.1822], ["Ga", 0.25, 0.5, 0.1822], ["Ga", 0.5, 0.25, 0.1822], ["Ga", 0.75, 0.0, 0.1822], ["Ga", 0.5, 0.75, 0.1822], ["Ga", 0.75, 0.5, 0.1822], ["Sb", 0.125, 0.125, 0.1366], ["Sb", 0.375, 0.375, 0.1366], ["Sb", 0.125, 0.625, 0.1366], ["Sb", 0.375, 0.875, 0.1366], ["Sb", 0.625, 0.125, 0.1366], ["Sb", 0.875, 0.375, 0.1366], ["Sb", 0.625, 0.625, 0.1366], ["Sb", 0.875, 0.875, 0.1366], ["Ga", 0.0026, 0.9983, 0.0881], ["Ga", 0.2436, 0.2552, 0.0902], ["Ga", 0.9976, 0.5022, 0.0924], ["Ga", 0.2489, 0.7502, 0.0883], ["Ga", 0.4949, 0.0062, 0.0931], ["Ga", 0.752, 0.2484, 0.0914], ["Ga", 0.4891, 0.5077, 0.0911], ["Ga", 0.7485, 0.7547, 0.0932], ["Sb", 0.1047, 0.3713, 0.0452], ["Sb", 0.3823, 0.1395, 0.047], ["Sb", 0.1277, 0.8734, 0.0381], ["Sb", 0.3646, 0.6207, 0.0401], ["Sb", 0.6281, 0.3892, 0.0517], ["Sb", 0.8712, 0.1209, 0.0429], ["Sb", 0.6138, 0.8711, 0.0512], ["Sb", 0.8899, 0.6467, 0.0497], ["Ga", 0.9412, 0.2878, 0.9985], ["Ga", 0.2834, 0.9927, 0.0034], ["Ga", 0.0295, 0.7131, 0.9918], ["Ga", 0.2123, 0.502, 0.9985], ["Ga", 0.5439, 0.2402, 0.0068], ["Ga", 0.7202, 0.0044, 0.0059], ["Ga", 0.4836, 0.7676, 0.0011], ["Ga", 0.7602, 0.5195, 0.013], ["O", 0.7084, 0.5418, 0.8326], ["O", 0.3101, 0.827, 0.4991], ["O", 0.0717, 0.9778, 0.6219], ["Hf", 0.2262, 0.0335, 0.631], ["O", 0.8611, 0.1444, 0.5064], ["O", 0.1894, 0.7096, 0.897], ["Si", 0.4488, 0.4569, 0.8073], ["O", 0.5061, 0.8918, 0.7309], ["O", 0.4288, 0.329, 0.7993], ["Hf", 0.3248, 0.468, 0.5539], ["O", 0.0425, 0.5375, 0.5138], ["O", 0.9122, 0.2813, 0.9434], ["O", 0.5776, 0.8513, 0.8692], ["O", 0.1013, 0.3914, 0.675], ["O", 0.8243, 0.3174, 0.568], ["O", 0.2707, 0.9589, 0.6871], ["O", 0.5179, 0.9828, 0.9314], ["Hf", 0.3056, 0.218, 0.5472], ["O", 0.1268, 0.1478, 0.6603], ["O", 0.6341, 0.3149, 0.6113], ["Hf", 0.1257, 0.2256, 0.8561], ["Hf", 0.1665, 0.2952, 0.6315], ["Hf", 0.1197, 0.8299, 0.5904], ["O", 0.0529, 0.631, 0.7448], ["O", 0.3142, 0.3217, 0.6559], ["Hf", 0.7315, 0.1871, 0.5965], ["O", 0.3025, 0.8174, 0.7395], ["O", 0.0398, 0.0002, 0.5001], ["O", 0.719, 0.9604, 0.9533], ["O", 0.5519, 0.6452, 0.8724], ["O", 0.6137, 0.5261, 0.5756], ["O", 0.331, 0.5599, 0.6012], ["Hf", 0.8474, 0.394, 0.8258], ["O", 0.3017, 0.5087, 0.6944], ["Si", 0.4463, 0.2539, 0.7604], ["Si", 0.8863, 0.8206, 0.6068], ["Si", 0.6138, 0.5307, 0.8665], ["O", 0.4964, 0.9183, 0.569], ["O", 0.1321, 0.1477, 0.4539], ["O", 0.8491, 0.4057, 0.9936], ["Hf", 0.2436, 0.823, 0.8658], ["Hf", 0.0095, 0.7215, 0.6926], ["O", 0.9153, 0.5256, 0.8048], ["O", 0.7247, 0.9887, 0.7079], ["O", 0.3608, 0.1527, 0.763], ["Si", 0.2452, 0.3691, 0.9225], ["O", 0.9815, 0.7295, 0.9393], ["O", 0.758, 0.1174, 0.9016], ["Hf", 0.0802, 0.5956, 0.9083], ["O", 0.5527, 0.7419, 0.8004], ["O", 0.6343, 0.2172, 0.5435], ["O", 0.4067, 0.9985, 0.6355], ["Si", 0.2131, 0.9075, 0.7254], ["O", 0.2967, 0.3016, 0.4963], ["Hf", 0.2923, 0.6425, 0.6479], ["O", 0.1512, 0.9479, 0.882], ["O", 0.1336, 0.5648, 0.8331], ["O", 0.551, 0.1883, 0.8827], ["O", 0.8165, 0.1797, 0.6443], ["O", 0.1813, 0.4748, 0.9068], ["O", 0.1396, 0.6319, 0.6748], ["O", 0.7024, 0.4089, 0.5115], ["O", 0.2411, 0.9403, 0.5775], ["Si", 0.1365, 0.6289, 0.5145], ["O", 0.554, 0.2704, 0.9526], ["O", 0.6966, 0.7147, 0.6817], ["O", 0.8431, 0.5297, 0.5512], ["O", 0.7324, 0.518, 0.654], ["O", 0.4152, 0.331, 0.7238], ["O", 0.9907, 0.7702, 0.6316], ["O", 0.1393, 0.8118, 0.8126], ["Hf", 0.5818, 0.0646, 0.5321], ["O", 0.8682, 0.889, 0.4775], ["O", 0.9435, 0.8666, 0.5665], ["O", 0.4738, 0.4691, 0.5131], ["O", 0.1286, 0.6926, 0.4726], ["Hf", 0.6633, 0.6192, 0.7796], ["O", 0.0913, 0.8601, 0.7232], ["Hf", 0.8814, 0.2094, 0.8938], ["Hf", 0.6518, 0.8387, 0.9225], ["O", 0.8958, 0.6129, 0.6865], ["O", 0.267, 0.3884, 0.9695], ["O", 0.7191, 0.977, 0.5409], ["O", 0.7866, 0.737, 0.6003], ["O", 0.5261, 0.5268, 0.7787], ["O", 0.1233, 0.7111, 0.5523], ["O", 0.0176, 0.2455, 0.6057], ["Hf", 0.4267, 0.8768, 0.6808], ["O", 0.3674, 0.9713, 0.8032], ["O", 0.6849, 0.3202, 0.7096], ["Si", 0.208, 0.4695, 0.8127], ["O", 0.6359, 0.1253, 0.9922], ["O", 0.7379, 0.7651, 0.7696], ["O", 0.0169, 0.1122, 0.8919], ["Hf", 0.0173, 0.6472, 0.8051], ["O", 0.7931, 0.3482, 0.8795], ["Si", 0.9153, 0.7746, 0.8998], ["O", 0.9405, 0.9045, 0.8941], ["Si", 0.3919, 0.9453, 0.9394], ["O", 0.9643, 0.2786, 0.8422], ["O", 0.4868, 0.9727, 0.4934], ["O", 0.7174, 0.7109, 0.5098], ["Si", 0.5162, 0.7535, 0.848], ["Hf", 0.9679, 0.1073, 0.6408], ["O", 0.6086, 0.0719, 0.6027], ["Hf", 0.7242, 0.8681, 0.6705], ["Hf", 0.8136, 0.4446, 0.9334], ["Hf", 0.618, 0.1125, 0.93], ["O", 0.5723, 0.8948, 0.646], ["O", 0.3879, 0.8791, 0.9838], ["O", 0.4904, 0.4505, 0.6671], ["O", 0.2574, 0.0653, 0.5092], ["Hf", 0.141, 0.5012, 0.7131], ["O", 0.7255, 0.5579, 0.7319], ["O", 0.9405, 0.7901, 0.7841], ["O", 0.7439, 0.5643, 0.9624], ["O", 0.3874, 0.7689, 0.8358], ["O", 0.3637, 0.3547, 0.9019], ["O", 0.2536, 0.5674, 0.5169], ["O", 0.2255, 0.781, 0.6301], ["O", 0.2185, 0.1241, 0.824], ["Hf", 0.9612, 0.231, 0.5494], ["O", 0.7859, 0.7621, 0.9043], ["O", 0.3077, 0.0409, 0.9523], ["O", 0.9736, 0.7004, 0.8648], ["O", 0.1107, 0.1876, 0.5315], ["O", 0.9321, 0.069, 0.6988], ["O", 0.4265, 0.1088, 0.549], ["O", 0.3571, 0.87, 0.9037], ["Si", 0.5204, 0.9767, 0.6109], ["Hf", 0.7255, 0.6323, 0.5599], ["Hf", 0.0487, 0.9166, 0.7852], ["O", 0.8354, 0.9211, 0.6326], ["Hf", 0.8709, 0.9842, 0.5299], ["O", 0.5183, 0.4472, 0.8495], ["O", 0.1891, 0.3549, 0.8341], ["Hf", 0.5782, 0.3788, 0.5523], ["O", 0.1736, 0.2628, 0.9095], ["O", 0.1156, 0.5973, 0.9719], ["Si", 0.3793, 0.4, 0.6846], ["O", 0.9202, 0.3655, 0.5045], ["O", 0.9362, 0.5106, 0.9085], ["O", 0.2148, 0.3623, 0.5758], ["O", 0.1949, 0.0022, 0.761], ["O", 0.6361, 0.1074, 0.4737], ["O", 0.424, 0.3296, 0.565], ["O", 0.253, 0.1652, 0.6011], ["Si", 0.8195, 0.4115, 0.5325], ["Si", 0.0294, 0.9871, 0.8757], ["O", 0.0043, 0.0078, 0.8287], ["O", 0.8703, 0.8187, 0.7088], ["O", 0.8668, 0.9643, 0.7631], ["O", 0.1772, 0.45, 0.7668], ["O", 0.7451, 0.3338, 0.7871], ["Hf", 0.5171, 0.3323, 0.8997], ["Hf", 0.4255, 0.8406, 0.7775], ["Si", 0.2893, 0.0708, 0.7897], ["Si", 0.6958, 0.258, 0.7513], ["Si", 0.1331, 0.0952, 0.4973], ["Hf", 0.3571, 0.9463, 0.5316], ["O", 0.572, 0.2133, 0.7609], ["O", 0.8932, 0.0975, 0.5781], ["O", 0.4147, 0.7248, 0.6705], ["O", 0.3335, 0.5137, 0.8157], ["Hf", 0.6377, 0.3956, 0.6616], ["O", 0.6398, 0.4621, 0.906], ["Si", 0.7649, 0.6033, 0.6883], ["O", 0.5678, 0.7506, 0.9577], ["Si", 0.8403, 0.8324, 0.7556], ["Si", 0.8282, 0.0528, 0.7266], ["O", 0.7825, 0.1588, 0.7492]]}, "structure_after_r2scan": {"lattice_angstrom": [[12.272, 0.0, 0.0], [0.0, 12.272, 0.0], [0.0, 0.0, 33.686]], "sites_fractional": [["Ga", 0.9829, 0.9576, 0.4455], ["Ga", 0.2476, 0.2486, 0.4447], ["Ga", 0.9944, 0.474, 0.4668], ["Ga", 0.2524, 0.7565, 0.4542], ["Ga", 0.5312, 0.0158, 0.4416], ["Ga", 0.7572, 0.1867, 0.4616], ["Ga", 0.4937, 0.4796, 0.4582], ["Ga", 0.774, 0.7661, 0.464], ["Sb", 0.1206, 0.3857, 0.4098], ["Sb", 0.3851, 0.13, 0.4041], ["Sb", 0.1359, 0.8691, 0.4039], ["Sb", 0.3807, 0.6222, 0.4139], ["Sb", 0.6394, 0.3596, 0.4181], ["Sb", 0.8831, 0.1135, 0.405], ["Sb", 0.639, 0.8604, 0.4087], ["Sb", 0.8794, 0.6172, 0.4192], ["Ga", 0.0039, 0.254, 0.3642], ["Ga", 0.2536, 0.0056, 0.3625], ["Ga", 0.9967, 0.7408, 0.3661], ["Ga", 0.2524, 0.5054, 0.3651], ["Ga", 0.5113, 0.26, 0.3639], ["Ga", 0.7484, 0.9961, 0.3625], ["Ga", 0.5008, 0.746, 0.3649], ["Ga", 0.75, 0.5007, 0.3691], ["Sb", 0.125, 0.125, 0.3188], ["Sb", 0.375, 0.375, 0.3188], ["Sb", 0.125, 0.625, 0.3188], ["Sb", 0.375, 0.875, 0.3188], ["Sb", 0.625, 0.125, 0.3188], ["Sb", 0.875, 0.375, 0.3188], ["Sb", 0.625, 0.625, 0.3188], ["Sb", 0.875, 0.875, 0.3188], ["Ga", 0.0, 0.0, 0.2732], ["Ga", 0.25, 0.25, 0.2732], ["Ga", 0.0, 0.5, 0.2732], ["Ga", 0.25, 0.75, 0.2732], ["Ga", 0.5, 0.0, 0.2732], ["Ga", 0.75, 0.25, 0.2732], ["Ga", 0.5, 0.5, 0.2732], ["Ga", 0.75, 0.75, 0.2732], ["Sb", 0.125, 0.375, 0.2277], ["Sb", 0.375, 0.125, 0.2277], ["Sb", 0.125, 0.875, 0.2277], ["Sb", 0.375, 0.625, 0.2277], ["Sb", 0.625, 0.375, 0.2277], ["Sb", 0.875, 0.125, 0.2277], ["Sb", 0.625, 0.875, 0.2277], ["Sb", 0.875, 0.625, 0.2277], ["Ga", 0.0, 0.25, 0.1822], ["Ga", 0.25, 0.0, 0.1822], ["Ga", 0.0, 0.75, 0.1822], ["Ga", 0.25, 0.5, 0.1822], ["Ga", 0.5, 0.25, 0.1822], ["Ga", 0.75, 0.0, 0.1822], ["Ga", 0.5, 0.75, 0.1822], ["Ga", 0.75, 0.5, 0.1822], ["Sb", 0.125, 0.125, 0.1366], ["Sb", 0.375, 0.375, 0.1366], ["Sb", 0.125, 0.625, 0.1366], ["Sb", 0.375, 0.875, 0.1366], ["Sb", 0.625, 0.125, 0.1366], ["Sb", 0.875, 0.375, 0.1366], ["Sb", 0.625, 0.625, 0.1366], ["Sb", 0.875, 0.875, 0.1366], ["Ga", 0.002, 0.999, 0.0877], ["Ga", 0.2422, 0.2555, 0.0901], ["Ga", 0.9967, 0.503, 0.0924], ["Ga", 0.2484, 0.7504, 0.088], ["Ga", 0.4949, 0.006, 0.0926], ["Ga", 0.7521, 0.2477, 0.0913], ["Ga", 0.4879, 0.5079, 0.0914], ["Ga", 0.7486, 0.7547, 0.0931], ["Sb", 0.1009, 0.3703, 0.0446], ["Sb", 0.3794, 0.1383, 0.046], ["Sb", 0.1271, 0.8741, 0.0372], ["Sb", 0.3629, 0.6189, 0.0394], ["Sb", 0.6245, 0.3862, 0.0518], ["Sb", 0.8693, 0.1198, 0.0412], ["Sb", 0.6125, 0.8683, 0.0502], ["Sb", 0.8869, 0.6444, 0.0485], ["Ga", 0.9387, 0.2879, 0.9975], ["Ga", 0.2847, 0.9901, 0.0022], ["Ga", 0.0248, 0.7183, 0.9921], ["Ga", 0.2091, 0.5022, 0.9988], ["Ga", 0.5405, 0.2377, 0.0067], ["Ga", 0.7177, 0.0014, 0.0047], ["Ga", 0.4831, 0.7639, 0.0003], ["Ga", 0.7554, 0.5155, 0.0131], ["O", 0.7081, 0.5363, 0.83], ["O", 0.3063, 0.8258, 0.4971], ["O", 0.0737, 0.976, 0.6175], ["Hf", 0.2261, 0.0336, 0.6277], ["O", 0.857, 0.1451, 0.5031], ["O", 0.1845, 0.7052, 0.8937], ["Si", 0.4539, 0.4448, 0.8033], ["O", 0.5015, 0.8963, 0.7293], ["O", 0.4223, 0.3215, 0.7923], ["Hf", 0.3284, 0.4697, 0.5516], ["O", 0.0468, 0.5313, 0.5119], ["O", 0.9201, 0.2831, 0.9418], ["O", 0.5743, 0.834, 0.8668], ["O", 0.1023, 0.3883, 0.671], ["O", 0.8249, 0.3186, 0.5642], ["O", 0.2707, 0.9515, 0.684], ["O", 0.5166, 0.9745, 0.928], ["Hf", 0.3076, 0.2194, 0.5433], ["O", 0.126, 0.146, 0.6565], ["O", 0.6383, 0.313, 0.607], ["Hf", 0.125, 0.2278, 0.8525], ["Hf", 0.1639, 0.293, 0.6267], ["Hf", 0.1231, 0.8262, 0.5875], ["O", 0.0514, 0.6218, 0.7418], ["O", 0.3142, 0.3164, 0.6495], ["Hf", 0.7336, 0.1834, 0.5917], ["O", 0.2989, 0.8125, 0.7394], ["O", 0.037, 0.0036, 0.4973], ["O", 0.7142, 0.9589, 0.9514], ["O", 0.5367, 0.626, 0.8661], ["O", 0.6155, 0.5272, 0.5729], ["O", 0.3367, 0.5609, 0.5988], ["Hf", 0.8464, 0.3904, 0.8229], ["O", 0.3055, 0.5007, 0.6896], ["Si", 0.4457, 0.2446, 0.7545], ["Si", 0.8921, 0.8247, 0.6048], ["Si", 0.611, 0.5183, 0.8627], ["O", 0.4955, 0.9186, 0.5666], ["O", 0.1381, 0.1398, 0.4488], ["O", 0.8377, 0.398, 0.9922], ["Hf", 0.24, 0.8193, 0.8634], ["Hf", 0.0108, 0.7143, 0.6905], ["O", 0.9179, 0.5226, 0.8045], ["O", 0.7259, 0.9794, 0.702], ["O", 0.3609, 0.1425, 0.7571], ["Si", 0.2399, 0.3729, 0.9199], ["O", 0.9792, 0.7376, 0.939], ["O", 0.7563, 0.1283, 0.904], ["Hf", 0.0742, 0.5984, 0.9116], ["O", 0.5468, 0.7327, 0.7967], ["O", 0.6351, 0.2168, 0.5388], ["O", 0.4083, 0.0017, 0.6332], ["Si", 0.2126, 0.9017, 0.7226], ["O", 0.3036, 0.2972, 0.4914], ["Hf", 0.2973, 0.6396, 0.6463], ["O", 0.149, 0.9465, 0.8782], ["O", 0.1447, 0.5687, 0.8231], ["O", 0.5415, 0.1827, 0.8831], ["O", 0.8162, 0.1786, 0.6399], ["O", 0.1699, 0.4749, 0.9038], ["O", 0.1442, 0.6288, 0.673], ["O", 0.7026, 0.4122, 0.5084], ["O", 0.2447, 0.9352, 0.5759], ["Si", 0.1376, 0.6256, 0.5118], ["O", 0.5545, 0.2693, 0.9523], ["O", 0.6936, 0.7105, 0.6802], ["O", 0.8433, 0.5322, 0.5491], ["O", 0.7302, 0.5161, 0.6511], ["O", 0.4186, 0.3163, 0.7162], ["O", 0.9944, 0.7689, 0.629], ["O", 0.132, 0.8089, 0.8101], ["Hf", 0.5803, 0.0635, 0.5281], ["O", 0.8665, 0.8887, 0.4747], ["O", 0.9428, 0.8638, 0.5629], ["O", 0.4745, 0.4701, 0.5109], ["O", 0.1277, 0.6867, 0.4694], ["Hf", 0.6631, 0.6137, 0.7771], ["O", 0.0908, 0.8547, 0.7197], ["Hf", 0.8828, 0.213, 0.8929], ["Hf", 0.6462, 0.8356, 0.9211], ["O", 0.895, 0.6092, 0.6825], ["O", 0.2578, 0.3918, 0.967], ["O", 0.7188, 0.9793, 0.5391], ["O", 0.7848, 0.7463, 0.6028], ["O", 0.532, 0.5146, 0.7748], ["O", 0.1228, 0.7092, 0.5488], ["O", 0.0171, 0.2433, 0.6009], ["Hf", 0.4302, 0.8788, 0.6781], ["O", 0.3607, 0.9681, 0.8015], ["O", 0.6854, 0.3162, 0.7064], ["Si", 0.2168, 0.4674, 0.8074], ["O", 0.6254, 0.1177, 0.9919], ["O", 0.7349, 0.762, 0.7669], ["O", 0.0151, 0.1118, 0.8878], ["Hf", 0.0185, 0.6466, 0.8034], ["O", 0.7961, 0.3514, 0.8774], ["Si", 0.9127, 0.7755, 0.8984], ["O", 0.9377, 0.9047, 0.8904], ["Si", 0.3905, 0.9394, 0.9377], ["O", 0.9642, 0.2788, 0.8394], ["O", 0.4849, 0.9693, 0.4905], ["O", 0.7206, 0.7131, 0.5109], ["Si", 0.5096, 0.7406, 0.8445], ["Hf", 0.9663, 0.1028, 0.6365], ["O", 0.6075, 0.0734, 0.5998], ["Hf", 0.7287, 0.8596, 0.664], ["Hf", 0.807, 0.4449, 0.9331], ["Hf", 0.614, 0.1093, 0.93], ["O", 0.5736, 0.8933, 0.6423], ["O", 0.3875, 0.8754, 0.9824], ["O", 0.4928, 0.4426, 0.6616], ["O", 0.2535, 0.0635, 0.5082], ["Hf", 0.1446, 0.4956, 0.7095], ["O", 0.7294, 0.5538, 0.7299], ["O", 0.939, 0.7845, 0.7793], ["O", 0.7363, 0.5617, 0.9625], ["O", 0.3821, 0.7651, 0.8327], ["O", 0.3611, 0.3645, 0.9005], ["O", 0.2567, 0.5678, 0.5143], ["O", 0.2269, 0.773, 0.6265], ["O", 0.2155, 0.128, 0.8185], ["Hf", 0.9596, 0.2316, 0.5446], ["O", 0.7834, 0.7626, 0.903], ["O", 0.31, 0.0379, 0.9507], ["O", 0.9715, 0.6979, 0.8643], ["O", 0.1078, 0.1962, 0.5242], ["O", 0.932, 0.0655, 0.6947], ["O", 0.4268, 0.1085, 0.5454], ["O", 0.3508, 0.8633, 0.9027], ["Si", 0.5206, 0.9778, 0.6081], ["Hf", 0.7276, 0.6347, 0.5608], ["Hf", 0.0446, 0.9134, 0.7813], ["O", 0.8463, 0.9284, 0.6304], ["Hf", 0.8698, 0.9833, 0.5264], ["O", 0.527, 0.4249, 0.8444], ["O", 0.1875, 0.3573, 0.8306], ["Hf", 0.5804, 0.3782, 0.5494], ["O", 0.1754, 0.2629, 0.9057], ["O", 0.1124, 0.6016, 0.9726], ["Si", 0.3812, 0.3916, 0.6788], ["O", 0.918, 0.3675, 0.5006], ["O", 0.9305, 0.5166, 0.9118], ["O", 0.2173, 0.3629, 0.5718], ["O", 0.192, 0.9991, 0.7571], ["O", 0.6335, 0.1037, 0.4702], ["O", 0.426, 0.3294, 0.5614], ["O", 0.2463, 0.1616, 0.5953], ["Si", 0.8197, 0.4145, 0.5294], ["Si", 0.0271, 0.9867, 0.872], ["O", 0.0021, 0.005, 0.8247], ["O", 0.8695, 0.812, 0.705], ["O", 0.865, 0.9589, 0.7585], ["O", 0.1947, 0.4415, 0.7612], ["O", 0.7464, 0.3266, 0.7837], ["Hf", 0.5123, 0.328, 0.8995], ["Hf", 0.4235, 0.8397, 0.7754], ["Si", 0.286, 0.068, 0.7857], ["Si", 0.6957, 0.2521, 0.7478], ["Si", 0.1324, 0.0963, 0.4934], ["Hf", 0.3558, 0.9448, 0.529], ["O", 0.572, 0.2064, 0.757], ["O", 0.8947, 0.0968, 0.5739], ["O", 0.4156, 0.7263, 0.6697], ["O", 0.343, 0.507, 0.8139], ["Hf", 0.6407, 0.3897, 0.6579], ["O", 0.6359, 0.4576, 0.9039], ["Si", 0.7642, 0.5998, 0.6859], ["O", 0.5639, 0.7456, 0.9557], ["Si", 0.8374, 0.8272, 0.7516], ["Si", 0.8267, 0.0463, 0.7217], ["O", 0.7802, 0.1516, 0.7444]]}, "definitions": "The barrier for holes is the channel's valence edge less the insulator's, and that for electrons is the insulator's conduction edge less the channel's. By our own rule, the glass's valence edge passes over one filled level for every 20 anions, which in oxides usually puts it 0.2 to 0.7 eV under the highest, and with nitrogen can put it further. Its conduction edge passes over up to as many empty levels that are spread over fewer than ten atoms.", "run_times": ["r²SCAN and HSE06 on the channel's crystal in our DFT code (8 atoms): 64 s on 16 vCPUs (AMD EPYC).", "melt, quench and vibrations of the glass with PET-MAD, 6 runs (105 atoms): 1,187 to 1,259 s each on 4 vCPUs (Intel Xeon).", "r²SCAN relaxation of the glass in our DFT code, 6 runs (105 atoms): 178 to 429 s each on 16 vCPUs (AMD EPYC, Intel Xeon).", "levels of the glass in our DFT code, once with HSE06 and twice with dielectric-dependent PBE0, 6 runs (105 atoms): 356 to 573 s each on 16 vCPUs (AMD EPYC, Intel Xeon).", "melt and quench of the insulator on the channel with PET-MAD, 10 runs (259 atoms): 1,084 to 1,282 s each on 16 vCPUs (AMD EPYC).", "r²SCAN relaxation of the stack in our DFT code, 10 runs (259 atoms): 357 to 1,014 s each on 16 vCPUs (AMD EPYC, Intel Xeon)."]}